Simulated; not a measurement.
{"series": "Wet etching by water, with 3 further water molecules: MH₂(OH)–M′H₃", "what_changes": "the elements M and M′", "about": "These values are gathered from the members' own records, and the series may have further members that aren't given here. A pair of members is compared in the methods that have both. The methods disagree on it if two put it in opposite orders, each by more than any stated margin, and it's otherwise too close to tell if one is within that margin. Signs are counted likewise. A percentage is null where the mean size is within the margin. Agreement between methods doesn't show that they're right.", "quantities": [{"quantity": "the free-energy barrier at 25 °C, in kJ/mol, as the largest rise from the separate reactants, their complex or an intermediate", "methods_and_checks": ["Each cluster is a free molecule, whose name gives the bond that breaks after a dash, or as atoms 1 and 2 of its SMILES, and one step's rate isn't a film's etch rate. The functionals' values are def2-TZVPD single points by PySCF 2.15.1, in SMD water unless another continuum is named, on B3LYP-D4's structures, which a learned potential proposed, and with B3LYP-D4's vibrations. Any CCSD(T) is Psi4 1.11's DLPNO, with MP2's correction to the basis limit and ωB97M-V's solvation. The separate reactants are the cluster alone, and the etchant with its waters, each at 1 mol/L but for water, which is pure. Every method's barrier is along the path whose top is the lowest found by ωB97M-V, though it may start from a minimum beside that path, and every method's highest free energy is on that same path, which needn't be the lowest by the other methods. These calculations missed their check against measurements. ωB97M-V's barriers are 13 kJ/mol (17%) off on average for molecules in water, and order 49 of 53 clearly different pairs rightly, but its differences are about as far off as the measured ones are large. Against films' etch rates it's 27 kJ/mol (30%) off for Si, Ge and their compounds, and 44 (54%) too low for metals' oxides. It orders only 24 of 35 clear pairs of films rightly, and wrongly makes nitride faster than silica in dilute HF, and Ge slower than Si in H₂O₂."], "members": [{"member": "SiH₂(OH)–SiH₃", "note": "Direct.", "ωB97M-V": 101.8, "PBE0-D3(BJ)": 101.2, "r²SCAN-D4": 98.8, "LC-ωPBE-D3(BJ)": 117.7, "CCSD(T)": 114.3, "ωB97M-V in C-PCM": 110.2}, {"member": "GeH₂(OH)–SiH₃", "note": "Direct.", "ωB97M-V": 168.4, "PBE0-D3(BJ)": 162.2, "r²SCAN-D4": 160.2, "LC-ωPBE-D3(BJ)": 179.2, "CCSD(T)": 182.3, "ωB97M-V in C-PCM": 177.4}, {"member": "GeH₂(OH)–GeH₃", "note": "Direct.", "ωB97M-V": 146.6, "PBE0-D3(BJ)": 143.1, "r²SCAN-D4": 137.9, "LC-ωPBE-D3(BJ)": 160.1, "ωB97M-V in C-PCM": 151.6}, {"member": "SiH₂(OH)–SnH₃", "note": "Direct.", "ωB97M-V": 56.0, "PBE0-D3(BJ)": 55.8, "r²SCAN-D4": 43.6, "LC-ωPBE-D3(BJ)": 74.9, "CCSD(T)": 65.3, "ωB97M-V in C-PCM": 59.0}, {"member": "GeH₂(OH)–SnH₃", "note": "Direct.", "ωB97M-V": 120.2, "PBE0-D3(BJ)": 115.6, "r²SCAN-D4": 108.8, "LC-ωPBE-D3(BJ)": 132.6, "ωB97M-V in C-PCM": 123.9}], "agreement": {"margin": 4.0, "all methods": {"on_each_member's_sign": {"agree": 5, "disagree": 0}, "on_each_pair's_order": {"agree": 10, "disagree": 0}}, "PBE0-D3(BJ) against ωB97M-V": {"on_each_member's_sign": {"agree": 5, "disagree": 0}, "on_each_pair's_order": {"agree": 10, "disagree": 0}, "mean_difference": -3.02, "mean_absolute_difference_as_percent_of_the_mean_size": 2.5, "mean_absolute_difference_in_changes_between_members_as_percent_of_their_mean_size": 5.9}, "r²SCAN-D4 against ωB97M-V": {"on_each_member's_sign": {"agree": 5, "disagree": 0}, "on_each_pair's_order": {"agree": 10, "disagree": 0}, "mean_difference": -8.74, "mean_absolute_difference_as_percent_of_the_mean_size": 7.4, "mean_absolute_difference_in_changes_between_members_as_percent_of_their_mean_size": 8.2}, "LC-ωPBE-D3(BJ) against ωB97M-V": {"on_each_member's_sign": {"agree": 5, "disagree": 0}, "on_each_pair's_order": {"agree": 10, "disagree": 0}, "mean_difference": 14.3, "mean_absolute_difference_as_percent_of_the_mean_size": 12.1, "mean_absolute_difference_in_changes_between_members_as_percent_of_their_mean_size": 7.3}, "ωB97M-V in C-PCM against ωB97M-V": {"on_each_member's_sign": {"agree": 5, "disagree": 0}, "on_each_pair's_order": {"agree": 10, "disagree": 0}, "mean_difference": 5.82, "mean_absolute_difference_as_percent_of_the_mean_size": 4.9, "mean_absolute_difference_in_changes_between_members_as_percent_of_their_mean_size": 6.2}, "CCSD(T) against ωB97M-V": {"on_each_member's_sign": {"agree": 3, "disagree": 0}, "on_each_pair's_order": {"agree": 3, "disagree": 0}, "mean_difference": 11.9, "mean_absolute_difference_as_percent_of_the_mean_size": 10.9, "mean_absolute_difference_in_changes_between_members_as_percent_of_their_mean_size": 4.1}}}, {"quantity": "the path's highest free energy above the separate reactants at 25 °C, in kJ/mol", "methods_and_checks": ["Each cluster is a free molecule, whose name gives the bond that breaks after a dash, or as atoms 1 and 2 of its SMILES, and one step's rate isn't a film's etch rate. The functionals' values are def2-TZVPD single points by PySCF 2.15.1, in SMD water unless another continuum is named, on B3LYP-D4's structures, which a learned potential proposed, and with B3LYP-D4's vibrations. Any CCSD(T) is Psi4 1.11's DLPNO, with MP2's correction to the basis limit and ωB97M-V's solvation. The separate reactants are the cluster alone, and the etchant with its waters, each at 1 mol/L but for water, which is pure. Every method's barrier is along the path whose top is the lowest found by ωB97M-V, though it may start from a minimum beside that path, and every method's highest free energy is on that same path, which needn't be the lowest by the other methods. These calculations missed their check against measurements. ωB97M-V's barriers are 13 kJ/mol (17%) off on average for molecules in water, and order 49 of 53 clearly different pairs rightly, but its differences are about as far off as the measured ones are large. Against films' etch rates it's 27 kJ/mol (30%) off for Si, Ge and their compounds, and 44 (54%) too low for metals' oxides. It orders only 24 of 35 clear pairs of films rightly, and wrongly makes nitride faster than silica in dilute HF, and Ge slower than Si in H₂O₂."], "members": [{"member": "SiH₂(OH)–SiH₃", "ωB97M-V": 101.8, "PBE0-D3(BJ)": 101.2, "r²SCAN-D4": 98.8, "LC-ωPBE-D3(BJ)": 117.7, "CCSD(T)": 114.3, "ωB97M-V in C-PCM": 110.2}, {"member": "GeH₂(OH)–SiH₃", "ωB97M-V": 168.4, "PBE0-D3(BJ)": 162.2, "r²SCAN-D4": 160.2, "LC-ωPBE-D3(BJ)": 179.2, "CCSD(T)": 182.3, "ωB97M-V in C-PCM": 177.4}, {"member": "GeH₂(OH)–GeH₃", "ωB97M-V": 146.6, "PBE0-D3(BJ)": 143.1, "r²SCAN-D4": 137.9, "LC-ωPBE-D3(BJ)": 160.1, "ωB97M-V in C-PCM": 151.6}, {"member": "SiH₂(OH)–SnH₃", "ωB97M-V": 56.0, "PBE0-D3(BJ)": 55.8, "r²SCAN-D4": 43.6, "LC-ωPBE-D3(BJ)": 74.9, "CCSD(T)": 65.3, "ωB97M-V in C-PCM": 59.0}, {"member": "GeH₂(OH)–SnH₃", "ωB97M-V": 120.2, "PBE0-D3(BJ)": 115.6, "r²SCAN-D4": 108.8, "LC-ωPBE-D3(BJ)": 132.6, "ωB97M-V in C-PCM": 123.9}], "agreement": {"margin": 4.0, "all methods": {"on_each_member's_sign": {"agree": 5, "disagree": 0}, "on_each_pair's_order": {"agree": 10, "disagree": 0}}, "PBE0-D3(BJ) against ωB97M-V": {"on_each_member's_sign": {"agree": 5, "disagree": 0}, "on_each_pair's_order": {"agree": 10, "disagree": 0}, "mean_difference": -3.02, "mean_absolute_difference_as_percent_of_the_mean_size": 2.5, "mean_absolute_difference_in_changes_between_members_as_percent_of_their_mean_size": 5.9}, "r²SCAN-D4 against ωB97M-V": {"on_each_member's_sign": {"agree": 5, "disagree": 0}, "on_each_pair's_order": {"agree": 10, "disagree": 0}, "mean_difference": -8.74, "mean_absolute_difference_as_percent_of_the_mean_size": 7.4, "mean_absolute_difference_in_changes_between_members_as_percent_of_their_mean_size": 8.2}, "LC-ωPBE-D3(BJ) against ωB97M-V": {"on_each_member's_sign": {"agree": 5, "disagree": 0}, "on_each_pair's_order": {"agree": 10, "disagree": 0}, "mean_difference": 14.3, "mean_absolute_difference_as_percent_of_the_mean_size": 12.1, "mean_absolute_difference_in_changes_between_members_as_percent_of_their_mean_size": 7.3}, "ωB97M-V in C-PCM against ωB97M-V": {"on_each_member's_sign": {"agree": 5, "disagree": 0}, "on_each_pair's_order": {"agree": 10, "disagree": 0}, "mean_difference": 5.82, "mean_absolute_difference_as_percent_of_the_mean_size": 4.9, "mean_absolute_difference_in_changes_between_members_as_percent_of_their_mean_size": 6.2}, "CCSD(T) against ωB97M-V": {"on_each_member's_sign": {"agree": 3, "disagree": 0}, "on_each_pair's_order": {"agree": 3, "disagree": 0}, "mean_difference": 11.9, "mean_absolute_difference_as_percent_of_the_mean_size": 10.9, "mean_absolute_difference_in_changes_between_members_as_percent_of_their_mean_size": 4.1}}}, {"quantity": "the free energy of the whole reaction with the neutral reagent, between separate molecules with no explicit water at 25 °C, in kJ/mol", "methods_and_checks": ["Each cluster is a free molecule, whose name gives the bond that breaks after a dash, or as atoms 1 and 2 of its SMILES, and one step's rate isn't a film's etch rate. The functionals' values are def2-TZVPD single points by PySCF 2.15.1, in SMD water unless another continuum is named, on B3LYP-D4's structures, which a learned potential proposed, and with B3LYP-D4's vibrations. Any CCSD(T) is Psi4 1.11's DLPNO, with MP2's correction to the basis limit and ωB97M-V's solvation. The separate reactants are the cluster alone, and the etchant with its waters, each at 1 mol/L but for water, which is pure.", "Against eight measured equilibria, ωB97M-V's net reactions are 28 kJ/mol (109%) too favourable for the four in which HF replaces a borate's OH, and 6 (47%) off on average for the rest."], "members": [{"member": "SiH₂(OH)–SiH₃", "ωB97M-V": -119.4, "PBE0-D3(BJ)": -98.7, "r²SCAN-D4": -112.8, "LC-ωPBE-D3(BJ)": -105.2, "CCSD(T)": -114.3, "ωB97M-V in C-PCM": -123.4}, {"member": "SiH₂(OH)–GeH₃", "ωB97M-V": -102.4, "PBE0-D3(BJ)": -85.8, "r²SCAN-D4": -98.0, "LC-ωPBE-D3(BJ)": -93.4, "CCSD(T)": -98.4, "ωB97M-V in C-PCM": -106.4}, {"member": "GeH₂(OH)–SiH₃", "ωB97M-V": -36.8, "PBE0-D3(BJ)": -22.3, "r²SCAN-D4": -33.7, "LC-ωPBE-D3(BJ)": -29.0, "CCSD(T)": -31.3, "ωB97M-V in C-PCM": -36.5}, {"member": "GeH₂(OH)–GeH₃", "ωB97M-V": -19.7, "PBE0-D3(BJ)": -7.9, "r²SCAN-D4": -18.2, "LC-ωPBE-D3(BJ)": -16.3, "CCSD(T)": -14.8, "ωB97M-V in C-PCM": -21.2}, {"member": "SiH₂(OH)–SnH₃", "ωB97M-V": -97.1, "PBE0-D3(BJ)": -79.7, "r²SCAN-D4": -92.4, "LC-ωPBE-D3(BJ)": -88.8, "CCSD(T)": -92.1, "ωB97M-V in C-PCM": -100.8}, {"member": "GeH₂(OH)–SnH₃", "ωB97M-V": -8.8, "PBE0-D3(BJ)": 3.4, "r²SCAN-D4": -7.0, "LC-ωPBE-D3(BJ)": -6.7, "CCSD(T)": -2.1, "ωB97M-V in C-PCM": -11.2}], "agreement": {"margin": 4.0, "all methods": {"on_each_member's_sign": {"agree": 5, "disagree": 0, "too_close_to_tell": 1}, "on_each_pair's_order": {"agree": 15, "disagree": 0}}, "PBE0-D3(BJ) against ωB97M-V": {"on_each_member's_sign": {"agree": 5, "disagree": 0, "too_close_to_tell": 1}, "on_each_pair's_order": {"agree": 15, "disagree": 0}, "mean_difference": 15.5, "mean_absolute_difference_as_percent_of_the_mean_size": 24.3, "mean_absolute_difference_in_changes_between_members_as_percent_of_their_mean_size": 7.2}, "r²SCAN-D4 against ωB97M-V": {"on_each_member's_sign": {"agree": 6, "disagree": 0}, "on_each_pair's_order": {"agree": 15, "disagree": 0}, "mean_difference": 3.68, "mean_absolute_difference_as_percent_of_the_mean_size": 5.8, "mean_absolute_difference_in_changes_between_members_as_percent_of_their_mean_size": 4.1}, "LC-ωPBE-D3(BJ) against ωB97M-V": {"on_each_member's_sign": {"agree": 6, "disagree": 0}, "on_each_pair's_order": {"agree": 15, "disagree": 0}, "mean_difference": 7.47, "mean_absolute_difference_as_percent_of_the_mean_size": 11.7, "mean_absolute_difference_in_changes_between_members_as_percent_of_their_mean_size": 9.0}, "CCSD(T) against ωB97M-V": {"on_each_member's_sign": {"agree": 5, "disagree": 0, "too_close_to_tell": 1}, "on_each_pair's_order": {"agree": 15, "disagree": 0}, "mean_difference": 5.2, "mean_absolute_difference_as_percent_of_the_mean_size": 8.1, "mean_absolute_difference_in_changes_between_members_as_percent_of_their_mean_size": 1.8}, "ωB97M-V in C-PCM against ωB97M-V": {"on_each_member's_sign": {"agree": 6, "disagree": 0}, "on_each_pair's_order": {"agree": 15, "disagree": 0}, "mean_difference": -2.55, "mean_absolute_difference_as_percent_of_the_mean_size": 4.1, "mean_absolute_difference_in_changes_between_members_as_percent_of_their_mean_size": 3.5}}}]}